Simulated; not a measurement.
{"film": "NiSi", "face": "NiSi(111)", "precursor": "NiCp2", "co_reactants": ["Si2H6"], "abbreviations": {"CpH": "cyclopentadiene, C5H6", "Cp": "cyclopentadienyl, C5H5"}, "about": "A calculated cycle of thermal atomic layer deposition (ALD), in growth on one face of the film itself, so it says nothing of nucleation on another material. Its values are calculated, and use a measurement only where they say so. The precursor and the process may never have been tried, and volatility wasn't calculated. * marks an adsorbed species, (g) a gas and (s) a solid. Formulas show which atoms are joined, and no multiple bonds.", "caveat": "In rev-vdW-DF2's tests of this slab with Cl, CO and an adatom, a finer k-mesh than the energies' moved an energy of adsorption by up to 0.01 eV (0.8%), a wider cell (where the site was the same) by 0.009 eV (0.7%), and more held layers by 0.03 eV (2.3%), where the percentages are of those energies' mean size.", "series": ["Thermal ALD on NiSi(111) with Si2H6, in which the metal's precursor changes", "Thermal ALD on NiSi(111) from NiCp2, in which the co-reactant changes", "Thermal ALD from NiCp2 and Si2H6, in which the film or its face changes"], "conditions": "NiCp2 at 10 Pa for 2 s, then Si2H6 at 100 Pa for 10 s, each followed by 5 s in vacuum.", "method": {"slab": "The slab was cut from the crystal at rev-vdW-DF2's lattice (a = 5.156, b = 3.364, c = 5.600 Å), and is 8.2 Å thick, with its lowest 57% of atoms held and Ni and Si outermost. In rev-vdW-DF2 it had the lowest surface energy, by only 1 to 3%, of 39 endings of 9 low-index faces that aren't polar, each in its smallest cell, at chemical potentials midway between those of the film's equilibria with its two neighbouring solids.", "dft": "Plane-wave PAW DFT in our DFT code. Each adsorbed fragment and each step was calculated alone on a slab about 11 to 14 Å wide. Learned potentials proposed poses and paths, and rev-vdW-DF2 gave the structures and the adsorbates' harmonic vibrations. r²SCAN+rVV10, optB88-vdW and RPBE are single points on those. optB88-vdW is close kin to rev-vdW-DF2, so their agreement shows little. RPBE has no dispersion, and can leave a molecule unbound on those structures, which acts as a false barrier to its landing, so its kinetics means little for bulky precursors.", "network": "The steps were listed by rule: the loss of each ligand, the scissions of small fragments, chosen transfers of H and of ligands, and the ways to volatile products. A step outside that list may be faster. A metal complex or silane that any of our cycles doses is taken only in the pose in which it lands, even where a step makes it on the face. Some have a form that is lower by 0.2 to about 2 eV, so such a step can be far too slow. A larger ligand breaks down only by the one or two routes that a rough search with the learned potential PET-MAD found easiest, and takes H in one order. That choice matters: for one Ru precursor, adding other cycles' carbon fragments cut the growth 7 to 600 times, and the precursor's own deposition thousands of times.", "rates": "Harmonic transition-state theory, on the adsorbates' own modes less a saddle's lowest, with those under 50 cm⁻¹ raised to that, and ideal gases with their full entropy. There's no tunnelling, and equivalent paths count once. Diffusion and a molecule's landing in its adsorbed state are assumed to have no barrier. An atom joins or leaves a solid, with no barrier, as a bare adatom. On a flat face a lone one usually lies well above the solid, so the last ligand may leave more easily at a real step or island. A metal atom can also do so with one of the face's O, as at a kink, and in a further run with one halogen. Either can give etching, which may or may not be real. Where DFT's layers of a compound film's own elements, or of Al or Zn, gather into islands, atoms also pass straight between those and the solids, which can speed etching as well as growth, though a step's values are a lone adatom's. Other atoms first have to leave theirs.", "simulation": "Our own mean-field rate equations, with 15 sites a nm² and nothing fitted to measurements, ran from the clean face for up to 100 cycles. Residues can go on building up for thousands, so even a growth that isn't marked as still changing may later fall, or stop. By-products never return, one with a metal, Si or B but no C or H leaves no faster than its vapour pressure in that functional allows (where it isn't also a reactant, and the calculated solids and 100 Pa of O2 can make it up; RPBE's is often many powers of ten above the others', and can give false etching), and the face keeps its structure. In a cycle, residues stay on top and block the face, and a solid that their chemical potentials favour is only noted. The precursor was also run by itself, on the steps that all its cycles on this face share, and once more with its metal's carbides, nitrides, oxides and phosphides free to grow and one atomic layer of the film within reach. Any carbon of its own can also become graphite, with no barrier, in a third such run, and in no other. In those three its own O, and its N except on a nitride, are crowded as its other fragments are. No other solid has a surface of its own, so the model can miss the growth of an oxide that ends a real window. The cycles ended sooner only where they repeated exactly, or were very slow to integrate. Any others are marked as still changing if their deposit varied by over 5% plus 0.005 atoms a nm² in the last 30, unless they swing. A swing's mean can depend on the time steps. The metal and each calculated compound of the film's two elements can grow, with no barrier to nucleation or to mixing, though a bare metal atom reaches a compound only through its pure solid, and one atomic layer of the earlier film can react in each cycle, or in the whole of a reactant's run by itself. Many windows rest on that depth. Si or B that nothing takes up stays adsorbed, so its dose limits itself by assumption. Bare foreign adatoms that are under 1e-20 a site name no solid, unless the face also holds islands of them, or bare carbon chains.", "crowding": "A fragment's binding weakens as in DFT's layers of it, or of one with the same two or more atoms other than H, and steeply beyond the densest, which a small cell can make too sharp for a large ligand. Any other, and NH3, is raised by the layer's spreading pressure times its van der Waals footprint, and if it's volatile by at most its binding. Any attraction in DFT's layers is left out, unless single atoms gather into islands. A gas with a calculated vapour pressure counts as volatile above 1e-4 Pa, a sharp switch that can itself start or stop the growth. Only this cycle's own layers lend their curves, so another cycle on this face may crowd the same fragment differently. A molecule that may lie on top of the layer takes almost no room, so one that evaporates slowly can pile up past a layer. A metal complex's saddle is raised as its reactants are, and any other by the mean of its two sides. There are no hydrogen bonds between unlike species, so NH3 and H2O are hindered too much. In 5678 of our rev-vdW-DF2 calculations of a fragment or a saddle in a layer of another, made after this rule was chosen, the mean rise was 0.52 eV, and 0.80 eV by this rule, whose mean error was 0.50 eV (77% of the rises' mean size). 40% of those layers were of O, CO, Cl or F, and 75% on pure metals. A full layer can jam, since a step's products need their whole size in it, which can give a false lack of growth. Growth can be very sensitive to those sizes: making one residue 7% smaller cut one cycle's a hundredfold, and giving fragments that differ only in H their own sizes, in place of one, moved some onsets by over 200 K, in several functionals alike. The model also assumes that H crowds only H, that bare metal atoms crowd only each other, that a co-reactant's own O, N, halogen, Si, B, Al or Zn species crowd only each other (but for O beside a halide or oxide precursor), and that all the rest crowd each other. In DFT's layers those groups do crowd each other. The assumption stands in for a real layer's defects and for reactions on top of it, so the groups' amounts can add up to more than a real face holds. One further run has a single group. Where a layer was calculated in two cells, and its lone fragment binds more strongly in the wider one than in the narrower, that gain is left out, as is any smaller repulsion."}, "checks_against_measurements": ["This model missed our pass mark against published processes (70% of each outcome right, and temperatures within 50 K, better than guessing their median and 75% in order). So did an earlier version, whose cases guided its changes. It ran at its own doses, on flat faces, and is fitted to no case, but wasn't built blind to any. Growth counted, self-limited or not, at any temperature that the paper tried, unless one foreign solid stayed favoured. The figures are rev-vdW-DF2's. Its new cases are too few for a pass. Of 6 processes that grew the metal, it grew it in 3, but all of those are just old cases with one more dose. In 6 that grew an oxide or a nitride, it grew no metal, but nothing else either. For 7 precursors, its temperatures of decomposition were a mean 219 K from the published ones (42% of the absolute temperature; +162 K with its sign), or 120 K (23%; +40 K) if their carbon can become graphite, against 85 K for guessing their median. Many of the published ones are only upper bounds, and one is disputed. On the old cases, which are no test of the changes, it grew the metal in 19 of the 24 that did (RPBE in 4, and rev-vdW-DF2 in 2 if every adsorbate crowds every other), and wrongly in 3 of the 11 that didn't. It was off by 78 K (16%; +58 K) in 18 lowest reported temperatures of growth, against 47 K for guessing, and by 267 K (50%; +255 K) in 8 of decomposition, or 126 K (24%; +37 K) with graphite, against 86 K. Temperatures outside 50 to 650 °C count as those ends, and without graphite 9 of the 15 precursors didn't decompose below 650 °C. Most of the processes that grew the metal burn the ligands of Ru, Rh or Ir, and none confirms the model's growth from a chloride, or of a silicide or an aluminide.", "Against the tabulated enthalpies of 26 whole reactions of 12 precursors (halides, carbonyls and RuO₄), for each molecule of precursor, the mean absolute error was 1.57 eV (47% of the mean size) in rev-vdW-DF2, 1.59 (47%) in r²SCAN+rVV10, 1.94 (57%) in optB88-vdW and 1.76 (52%) in RPBE. Every one was too far uphill in every method, so the methods' spread doesn't show this error. VASP repeated three of them in all but RPBE, and was a further 0.05 to 0.36 eV uphill (2% to 13% of the error). In rev-vdW-DF2, 93 differences between them of over 0.3 eV (5.1 on average) were 15% off, and 95% had the right sign. So rev-vdW-DF2 missed our pass mark (0.5 eV and 15%). For 3 that burn two precursors' ligands, the mean absolute error was 5.53 eV (8.9% of the mean size) in rev-vdW-DF2, 4.46 (7.1%) in r²SCAN+rVV10, 5.67 (9.1%) in optB88-vdW and 4.88 (7.8%) in RPBE. So rev-vdW-DF2 missed our pass mark (the same).", "Against 15 barriers of small molecules on Ru, Rh, Ir and NiAl, derived from measurements (three are those of functionals that match molecular beams, one of them RPBE), the mean absolute error was 0.41 eV (46% of the mean size) in rev-vdW-DF2, 0.50 (55%) in r²SCAN+rVV10, 0.35 (39%) in optB88-vdW and 0.16 (18%) in RPBE. On average rev-vdW-DF2 put the 7 from the gas 0.56 eV (77%) too low, the 5 splittings on the surface 0.29 eV (31%) too low and the 3 recombinations 0.28 eV (22%) too high. In rev-vdW-DF2, 29 differences between them of over 0.2 eV (0.87 on average) were 58% off, and 86% had the right sign. So rev-vdW-DF2 missed our pass mark (0.2 eV and 25%, with differences under 50% off and 85% right in sign). RPBE met it. Trends between faces are barely tested. No measured case had a halogen, a precursor or a large ligand, or was on Mo or a silicide.", "Against 9 binding energies of H, O and small molecules on Ru, Rh and Ir, derived from measurements, the mean absolute error was 0.33 eV (29% of the mean size) in rev-vdW-DF2, 0.49 (43%) in r²SCAN+rVV10, 0.33 (29%) in optB88-vdW and 0.29 (25%) in RPBE. In rev-vdW-DF2, all of them were too strong. RPBE's error is mostly that of NH₃ and two alkanes, which it binds too weakly or not at all. In rev-vdW-DF2, 7 differences between them of over 0.2 eV (0.61 on average) were 25% off, and 100% had the right sign. So rev-vdW-DF2 missed our pass mark (0.2 eV and 25%, with differences under 50% off and 85% right in sign). Trends between faces are barely tested. No measured case had a halogen, a precursor or a large ligand, or was on Mo or a compound."], "this_network": {"fragments": 49, "steps": {"with a saddle": 64, "with no saddle on their lowest proposed path": 2}, "layers": 12}, "how_steps_are_given": "Each functional's list is the reaction energy and the barrier (electronic, in eV), and log10 of the rate constant per second at 200, 300 and 400 °C. All are for the bare face, and count from reactants that lie apart, so crowding changes them. A rate is the constant times each reactant's coverage, and a landing's is for one site at its dose's pressure. The bonds and the prefactor are rev-vdW-DF2's, and the prefactor goes with the electronic barrier at 300 °C. The lists of fastest steps rank only scissions, chosen transfers and desorption, and not additions or most other reverse steps, which may be faster.", "cycle": {"simulation": "rev-vdW-DF2's at 400 °C", "outcome": "no growth of NiSi, with solid SiC favoured", "route": "A closed route for one unit of film, which doesn't run at any useful rate. It's pieced together from the commonest steps in any of that simulation's cycles, with a preference for taking up a co-reactant and for ordinary by-products.", "net": {"reaction": "NiCp2(g) + 1/2 Si2H6(g) → NiSi(s) + 2 CpH(g) + 1/2 H2(g)", "electronic energy, and free energy at 200, 300 and 400 °C with each gas at 1 bar, in eV": {"rev-vdW-DF2": [-2.18, -2.65, -2.77, -2.88], "r²SCAN+rVV10": [-1.75, -2.22, -2.34, -2.45], "optB88-vdW": [-2.02, -2.49, -2.61, -2.72], "RPBE": [-1.95, -2.42, -2.54, -2.65]}, "agreement": "The functionals agree on the sign at 300 °C, where they differ by up to 0.43 eV, or 17% of its mean size.", "by_other_methods": {"about": "Enthalpy at 298 K, partly from measurement. The gases and the solid's free atoms are in each method, in Gaussians, with rev-vdW-DF2's vibrations. The atoms condense by their elements' measured enthalpies of sublimation (CRC Handbook, 2000), and a compound forms from its elements in rev-vdW-DF2. It has no spin–orbit coupling, whose lowering of a heavy atom would put deposition further downhill. No rate or simulation uses it. Against the tabulated enthalpies of 12 reductions of gaseous halides and oxides by H₂, the mean absolute error was 0.46 eV (20% of the mean size) in ωB97M-V, 0.55 (23%) in ωB97M(2) and 0.35 (15%) in CCSD(T). So ωB97M-V missed our pass mark (0.5 eV and 15%). On the 26 reactions by which the slabs' methods were checked, the mean absolute error was 0.72 eV (21% of the mean size) in ωB97M-V, 0.85 (25%) in ωB97M(2) and 0.32 (9.4%) in CCSD(T). On the 3 that burn ligands, the mean absolute error was 1.68 eV (2.7% of the mean size) in ωB97M-V, 1.68 (2.7%) in ωB97M(2) and 0.32 (2.1%) in CCSD(T) (on the 1 that gave a value). No scored case had Rh or Ir. The double hybrid ωB97M(2) can break down on Ni and Co complexes: it gives 4.0 eV for Ni(CO)4 → Ni + 4 CO, over twice CCSD(T)'s 1.9. No scored case had Co.", "enthalpy_at_25_°C_eV": {"CCSD(T)": -1.5, "ωB97M-V": -2.04, "ωB97M(2)": -1.12}}}, "doses": [{"dose": "NiCp2", "sum": "NiCp2(g) + Si* + 2 H* → NiSi(s) + 2 CpH(g)", "steps": [{"step": "NiCp2(g) → NiCp2*", "rev-vdW-DF2": [-1.91, 0.0, 3.8, 3.7, 3.7], "r²SCAN+rVV10": [-1.77, 0.0, 3.8, 3.7, 3.7], "optB88-vdW": [-1.91, 0.0, 3.8, 3.7, 3.7], "RPBE": [-0.67, 0.0, 3.8, 3.3, 2.6]}, {"step": "NiCp2* → Ni(Cp)* + (Cp)*", "rev-vdW-DF2": [-2.66, 1.35, -0.8, 1.7, 3.4], "r²SCAN+rVV10": [-2.93, 1.48, -2.2, 0.5, 2.4], "optB88-vdW": [-2.57, 1.35, -0.7, 1.7, 3.4], "RPBE": [-1.98, 1.57, -3.1, -0.3, 1.7], "bonds_at_the_saddle": "Ni–C 2.01 Å", "log10_prefactor": 13.5}, {"step": "Ni(Cp)* → Ni* + (Cp)*", "rev-vdW-DF2": [-0.29, 1.06, 1.6, 3.6, 4.9], "r²SCAN+rVV10": [-0.38, 1.1, 1.3, 3.3, 4.7], "optB88-vdW": [-0.23, 1.04, 1.9, 3.8, 5.2], "RPBE": [-0.02, 1.24, -0.3, 2.0, 3.6], "bonds_at_the_saddle": "Ni–C 2.95 Å", "log10_prefactor": 12.9}, {"step": "(Cp)* + H* → CpH*", "times": "2", "rev-vdW-DF2": [0.35, 1.22, 0.4, 2.6, 4.1], "r²SCAN+rVV10": [0.45, 1.38, -1.3, 1.2, 3.0], "optB88-vdW": [0.37, 1.24, 0.2, 2.4, 4.0], "RPBE": [0.32, 1.19, 0.7, 2.9, 4.4], "bonds_at_the_saddle": "C–H 1.46 Å", "log10_prefactor": 13.3}, {"step": "CpH* → CpH(g)", "times": "2", "rev-vdW-DF2": [1.98, 1.98, -1.5, 2.1, 4.6], "r²SCAN+rVV10": [2.3, 2.3, -4.9, -0.7, 2.2], "optB88-vdW": [1.89, 1.89, -0.5, 2.9, 5.2], "RPBE": [0.78, 0.78, 11.3, 12.7, 13.1], "log10_prefactor": 19.5}, {"step": "Ni* → Ni(s)", "reaction_energy_eV": {"rev-vdW-DF2": 0.51, "r²SCAN+rVV10": 0.51, "optB88-vdW": 0.49, "RPBE": 0.59}}, {"step": "Ni(s) + Si* → NiSi(s)", "reaction_energy_eV": {"rev-vdW-DF2": -0.52, "r²SCAN+rVV10": -0.36, "optB88-vdW": -0.51, "RPBE": -0.45}}]}, {"dose": "Si2H6", "sum": "1/2 Si2H6(g) → 1/2 H2(g) + Si* + 2 H*", "steps": [{"step": "Si2H6(g) → Si2H6*", "times": "1/2", "rev-vdW-DF2": [-0.45, 0.0, 5.0, 5.0, 4.7], "r²SCAN+rVV10": [-0.6, 0.0, 5.0, 5.0, 4.9], "optB88-vdW": [-0.31, 0.0, 4.3, 3.8, 3.6], "RPBE": [0.38, 0.38, -3.0, -2.2, -1.6]}, {"step": "Si2H6* → SiH3SiH2* + H*", "times": "1/2", "note": "Its lowest proposed path had no saddle. Any further barrier is the height of a pose on that path over the lowest one.", "rev-vdW-DF2": [-1.25, 0.0, 13.0, 13.1, 13.1], "r²SCAN+rVV10": [-1.34, 0.0, 13.0, 13.1, 13.1], "optB88-vdW": [-1.45, 0.0, 13.0, 13.1, 13.1], "RPBE": [-1.41, 0.0, 13.0, 13.1, 13.1], "log10_prefactor": 13.1}, {"step": "SiH3SiH2* → SiH2* + SiH3*", "times": "1/2", "rev-vdW-DF2": [-0.59, 0.11, 10.5, 10.7, 10.8], "r²SCAN+rVV10": [-0.69, 0.06, 11.1, 11.2, 11.2], "optB88-vdW": [-0.55, 0.29, 8.6, 9.1, 9.5], "RPBE": [-0.55, 0.3, 8.5, 9.0, 9.4], "bonds_at_the_saddle": "Si–Si 3.02 Å", "log10_prefactor": 11.7}, {"step": "SiH3* → SiH2* + H*", "times": "1/2", "rev-vdW-DF2": [-0.44, 0.41, 8.4, 9.1, 9.5], "r²SCAN+rVV10": [-0.56, 0.31, 9.4, 9.9, 10.3], "optB88-vdW": [-0.39, 0.54, 7.0, 7.9, 8.6], "RPBE": [-0.4, 0.5, 7.4, 8.2, 8.8], "bonds_at_the_saddle": "Si–H 2.18 Å", "log10_prefactor": 12.6}, {"step": "SiH2* → SiH* + H*", "rev-vdW-DF2": [-0.92, 0.3, 9.6, 10.0, 10.4], "r²SCAN+rVV10": [-1.16, 0.25, 10.1, 10.5, 10.8], "optB88-vdW": [-0.81, 0.41, 8.3, 9.0, 9.5], "RPBE": [-0.87, 0.34, 9.1, 9.6, 10.0], "bonds_at_the_saddle": "Si–H 1.81 Å", "log10_prefactor": 12.7}, {"step": "SiH* → Si* + H*", "rev-vdW-DF2": [-0.28, 0.56, 7.5, 8.5, 9.2], "r²SCAN+rVV10": [-0.32, 0.56, 7.5, 8.5, 9.2], "optB88-vdW": [-0.27, 0.62, 6.9, 8.0, 8.8], "RPBE": [-0.26, 0.6, 7.1, 8.2, 8.9], "bonds_at_the_saddle": "Si–H 2.02 Å", "log10_prefactor": 13.5}, {"step": "2 H* → H2*", "times": "1/2", "rev-vdW-DF2": [1.15, 1.33, -0.4, 2.0, 3.7], "r²SCAN+rVV10": [1.43, 1.52, -2.3, 0.4, 2.3], "optB88-vdW": [1.15, 1.39, -1.0, 1.5, 3.2], "RPBE": [1.08, 1.35, -0.6, 1.8, 3.5], "bonds_at_the_saddle": "H–H 0.88 Å", "log10_prefactor": 13.7}, {"step": "H2* → H2(g)", "times": "1/2", "rev-vdW-DF2": [0.07, 0.07, 10.9, 10.9, 10.8], "r²SCAN+rVV10": [0.06, 0.06, 11.0, 11.0, 10.9], "optB88-vdW": [0.08, 0.08, 10.7, 10.7, 10.7], "RPBE": [-0.02, 0.0, 11.8, 11.6, 11.4], "log10_prefactor": 11.5}]}]}, "competing_reactions": {"fastest_steps_of_each_reactant_and_ligand": {"NiCp2*": [{"step": "NiCp2* → Ni(cyclo[CCHCHCHCH])(Cp)* + H*", "rev-vdW-DF2": [-1.8, 0.97, 4.0, 5.6, 6.7], "r²SCAN+rVV10": [-1.97, 0.92, 4.6, 6.1, 7.1], "optB88-vdW": [-1.86, 0.99, 3.8, 5.4, 6.6], "RPBE": [-1.19, 1.13, 2.3, 4.2, 5.5], "bonds_at_the_saddle": "C–H 1.59 Å", "log10_prefactor": 14.1}, {"step": "NiCp2* → NiCp2(g)", "rev-vdW-DF2": [1.91, 1.91, -0.8, 2.6, 5.0], "r²SCAN+rVV10": [1.77, 1.77, 0.7, 3.8, 6.0], "optB88-vdW": [1.91, 1.91, -0.8, 2.6, 5.0], "RPBE": [0.67, 0.67, 12.4, 13.1, 13.1], "log10_prefactor": 19.4}, {"step": "NiCp2* → Ni(Cp)* + (Cp)*", "values": "as above"}], "Si2H6*": [{"step": "Si2H6* → SiH3SiH2* + H*", "values": "as above"}, {"step": "Si2H6* → Si2H6(g)", "rev-vdW-DF2": [0.45, 0.45, 12.2, 12.9, 13.1], "r²SCAN+rVV10": [0.6, 0.6, 10.6, 11.6, 12.3], "optB88-vdW": [0.31, 0.31, 13.0, 13.1, 13.1], "RPBE": [-0.38, 0.0, 13.0, 13.1, 13.1], "log10_prefactor": 16.9}, {"step": "Si2H6* → 2 SiH3*", "rev-vdW-DF2": [-1.41, 0.53, 7.5, 8.5, 9.1], "r²SCAN+rVV10": [-1.47, 0.53, 7.6, 8.5, 9.1], "optB88-vdW": [-1.6, 0.59, 6.9, 8.0, 8.7], "RPBE": [-1.56, 0.62, 6.6, 7.7, 8.4], "bonds_at_the_saddle": "Si–Si 2.72 Å", "log10_prefactor": 13.1}], "(Cp)*": [{"step": "(Cp)* → cyclo[CCHCHCHCH]* + H*", "rev-vdW-DF2": [0.35, 1.64, -2.6, 0.2, 2.2], "r²SCAN+rVV10": [0.31, 1.68, -3.1, -0.1, 1.9], "optB88-vdW": [0.28, 1.65, -2.8, 0.1, 2.1], "RPBE": [0.14, 1.78, -4.1, -1.0, 1.1], "bonds_at_the_saddle": "C–H 1.87 Å", "log10_prefactor": 14.6}, {"step": "(Cp)* → CHCHCHCHCH*", "rev-vdW-DF2": [0.45, 1.62, -3.4, -0.5, 1.6], "r²SCAN+rVV10": [0.36, 1.63, -3.6, -0.6, 1.5], "optB88-vdW": [0.39, 1.65, -3.7, -0.7, 1.4], "RPBE": [0.47, 1.68, -4.0, -1.0, 1.1], "bonds_at_the_saddle": "C–C 2.28 Å", "log10_prefactor": 13.8}]}, "the_precursor_alone": {"about": "One dose and purge of the precursor on the clean face at 400 °C, in rev-vdW-DF2's simulation.", "gases_given_off_less_taken_up_per_nm2": {"NiCp2(g)": -2.2, "H2(g)": 1.7, "CpH(g)": 1.7, "C2H2(g)": 0.086}, "left_on_each_nm2": {"cyclo[CCCHCHCH]*": 2.6, "Si*": 2.6, "Ni*": 1.4, "CHCHCH*": 0.075}, "one_of_its_routes": "NiCp2(g) → Ni* + CpH(g) + cyclo[CCCHCHCH]* + 1/2 H2(g)", "steps": [{"step": "NiCp2(g) → NiCp2*", "values": "as above"}, {"step": "NiCp2* → Ni(cyclo[CCHCHCHCH])(Cp)* + H*", "values": "as above"}, {"step": "Ni(cyclo[CCHCHCHCH])(Cp)* → Ni(Cp)* + cyclo[CCHCHCHCH]*", "rev-vdW-DF2": [-0.51, 0.06, 11.9, 12.0, 12.1], "r²SCAN+rVV10": [-0.65, 0.07, 11.8, 11.9, 12.0], "optB88-vdW": [-0.42, 0.02, 12.3, 12.4, 12.4], "RPBE": [-0.65, 0.0, 12.7, 12.6, 12.6], "bonds_at_the_saddle": "Ni–C 2.81 Å", "log10_prefactor": 12.5}, {"step": "Ni(Cp)* → Ni* + (Cp)*", "values": "as above"}, {"step": "cyclo[CCHCHCHCH]* → cyclo[CCCHCHCH]* + H*", "rev-vdW-DF2": [-0.51, 0.87, 5.7, 7.0, 7.9], "r²SCAN+rVV10": [-0.6, 0.93, 5.0, 6.5, 7.5], "optB88-vdW": [-0.53, 0.92, 5.1, 6.6, 7.6], "RPBE": [-0.54, 0.88, 5.5, 6.8, 7.8], "bonds_at_the_saddle": "C–H 1.49 Å", "log10_prefactor": 14.6}, {"step": "(Cp)* + H* → CpH*", "values": "as above"}, {"step": "CpH* → CpH(g)", "values": "as above"}, {"step": "2 H* → H2*", "times": "1/2", "values": "as above"}, {"step": "H2* → H2(g)", "times": "1/2", "values": "as above"}]}, "by_thermodynamics": {"about": "Each reactant's most favourable overall reaction by itself or with the film, whatever its rate, among the calculated solids and this network's gases, by rev-vdW-DF2's free energy at 300 °C.", "NiCp2": {"reaction": "21 NiSi(s) + NiCp2(g) → 11 Ni2Si(s) + 10 SiC(s) + 5 H2(g)", "electronic energy, and free energy at 200, 300 and 400 °C with each gas at 1 bar, in eV": {"rev-vdW-DF2": [-5.18, -7.86, -8.22, -8.56], "r²SCAN+rVV10": [-6.18, -8.87, -9.23, -9.57], "optB88-vdW": [-5.91, -8.59, -8.95, -9.29], "RPBE": [-2.12, -4.8, -5.16, -5.5]}, "agreement": "The functionals agree on the sign at 300 °C, where they differ by up to 4.07 eV, or 52% of its mean size."}, "Si2H6": {"reaction": "2 NiSi(s) + Si2H6(g) → 2 NiSi2(s) + 3 H2(g)", "electronic energy, and free energy at 200, 300 and 400 °C with each gas at 1 bar, in eV": {"rev-vdW-DF2": [-0.56, -1.57, -1.75, -1.94], "r²SCAN+rVV10": [-0.69, -1.7, -1.88, -2.07], "optB88-vdW": [-0.3, -1.3, -1.49, -1.68], "RPBE": [-0.16, -1.17, -1.35, -1.54]}, "agreement": "The functionals agree on the sign at 300 °C, where they differ by up to 0.53 eV, or 33% of its mean size."}}, "decomposition_in_the_gas": {"method": "Single points in Gaussian bases in our DFT code, on PBE0-D3(BJ) structures, for the single steps that a search with the learned potential OrbMol-v2 found likeliest. Saddles have transition-state theory's rates, and bonds that break without one a ceiling, from rejoining at every collision. The rates are for 10 Pa of the vapour in 100 Pa of N2, and are forward ones alone, so less is lost where the products rejoin. Surfaces, chains and routes of several steps aren't counted, and can be far faster. Against 5 measured rates of silanes' and aluminium alkyls' eliminations at high pressure, the rates were off by a mean factor of 18.1 in ωB97M-V, 19.8 in PBE0-D3(BJ) and 86.0 in r²SCAN-D4. As free-energy barriers, in ωB97M-V, 8 differences between them of over 0.2 eV (0.68 on average) were 29% off, and 100% had the right sign. So ωB97M-V missed our pass mark (tenfold, with differences under 50% off and 85% right in sign). No transition metal's rate was checked, nor the slowing at low pressure. These rates aren't in the simulation.", "NiCp2": {"fastest_at_400_°C": "NiCp2 → NiCp + Cp", "doubts": ["Some of these results are doubtful; see the notes after them."], "log10 of a ceiling on the calculated channels' forward rate per second at 200, 300 and 400 °C": {"ωB97M-V": [-16.3, -10.0, -5.5], "PBE0-D3(BJ)": [-17.3, -10.8, -6.2], "r²SCAN-D4": [-20.6, -13.5, -8.5], "ωB97M(2)": [-19.8, -12.8, -7.9], "CCSD(T)": [-20.6, -13.5, -8.5]}, "notes_on_the_results": {"doubts": ["ωB97M-V's energy of NiCp2 → NiCp + Cp is 38 kJ/mol below CCSD(T)'s 390 (both electronic), so the main value is unsure."]}}, "Si2H6": {"fastest_at_400_°C": "Si2H6 → SiH4 + SiH2", "doubts": ["Some of these results are doubtful; see the notes after them."], "log10 of the calculated channels' forward rate per second at 200, 300 and 400 °C": {"ωB97M-V": [-7.6, -3.8, -1.2], "PBE0-D3(BJ)": [-9.8, -5.4, -2.5], "r²SCAN-D4": [-9.9, -5.5, -2.6], "ωB97M(2)": [-8.0, -4.1, -1.5], "CCSD(T)": [-8.0, -4.1, -1.5]}, "notes_on_the_results": {"doubts": ["This molecule is one of the check's. At 327 °C and high pressure, ωB97M-V's rate for single molecules is 25 times too fast."]}}}}, "simulated_growth": {"about": "Simulated every 25 °C. Growth is the metal's atoms a nm² in the last cycle, and counts from 0.15. It's unlimited, as in chemical vapour deposition, if it's over 30 or if a dose of the precursor by itself still deposits over a quarter as much after 200 to 1,900 s of it, on the shared steps, which lack any traps or routes that this cycle's add. That deposit may then still be changing, by tenfold or more. What one reactant deposits otherwise is named at about that share, and etching is a net loss of the metal. Such rates assume an endless supply of gas. Self-limited growth needn't be saturated, since the cycle may clear the residues that stop a reactant by itself. A window is where growth is self-limited, the metal's share of the deposit is within 9 at.% of the film's, the precursor doesn't go on depositing with its residues, and no foreign solid is named. One is named only if it's favoured at the end of every dose (in unlimited growth, of the precursor's), among the elements and the incomplete set of compounds, nearly all binary, that were calculated. The face also has to hold over one atom a nm² of each of its foreign elements, even if only in whole ligands, so a solid may be favoured within a window too. Of several, the one that gains most for each of its atoms is named, though another may be more stable. All four functionals put every checked deposition from a halide, a carbonyl or RuO4 too far uphill, by about half of its enthalpy's mean size, so a lack of growth, or etching, may be false even where they agree.", "doubt": "The precursor's carbon has no sink in the model's main runs, so any that stays shuts the face, and limits the growth by assumption. A lack of deposition by the precursor alone, or a window's upper end, is therefore no sign that it's stable. In the other limit, if its carbon can also become graphite with no barrier, which may be too easy, the precursor alone first goes on depositing at 525 °C in rev-vdW-DF2. Only bare C atoms and chains become graphite, so any other fragments can jam the face, and delay that by over 100 K.", "rev-vdW-DF2": {"outcomes": {"50 to 100 °C": "no growth of NiSi", "125 to 600 °C": "no growth of NiSi, with solid SiC favoured", "625 to 650 °C": "no growth of NiSi, with solid C favoured"}, "°C": [100, 150, 200, 250, 300, 350, 400], "Ni in a cycle": [0, 0, 0, 0, 0, 0, 0], "Si in a cycle": [0.0098, 0, 0, 0, 0, 0, 0], "Ni from the precursor alone, with no sink for its carbon": [0, 0, 0, 0, 0, 0, 0], "Ni from the precursor alone, if its residues can form solids, and its carbon graphite, with no barrier": [0, 0, 0, 0, 0, 0, 0], "still_changing_in_the_last_cycle": "100 to 125 °C", "C left in broken ligands by its first dose": [7.5, 24, 26, 24, 18, 14, 13], "at_400_°C_where_the_cycles_give_no_growth": {"left_on_each_nm2": {"Si*": 13, "cyclo[CCCHCHCH]*": 2.6}, "most_limiting_step": "None was found within a few cycles, but making CHCHCH* → C2H2* + CH* ten times faster both ways helps later. Over the last 20 of 200 more cycles the mean growth is 3.3e-05 with that haste, and 1.5e-05 without. No other step was followed so long."}}, "r²SCAN+rVV10": {"outcomes": {"50 to 125 °C": "no growth of NiSi", "150 to 650 °C": "no growth of NiSi, with solid SiC favoured"}, "°C": [100, 150, 200, 250, 300, 350, 400], "Ni in a cycle": [0, 0, 0, 0, 0, 0, 0], "Si in a cycle": [0, 0, 0, 0, 0, 0, 0], "Ni from the precursor alone, with no sink for its carbon": [0.013, 0, 0, 0, 0, 0, 0], "Ni from the precursor alone, if its residues can form solids, and its carbon graphite, with no barrier": [0.013, 0, 0, 0, 0, 0, 0], "still_changing_in_the_last_cycle": "75 °C", "C left in broken ligands by its first dose": [6.9, 17, 24, 21, 17, 13, 13], "at_400_°C_where_the_cycles_give_no_growth": {"left_on_each_nm2": {"Si*": 13, "cyclo[CCCHCHCH]*": 2.5, "C2*": 0.12}, "most_limiting_step": "CHCHCH* → C2H2* + CH*, in the dose and purge of Si2H6. Its barrier on the bare face is 1.60 eV. Made ten times faster both ways, it raises the growth a few cycles later from 7.8e-05 to 0.00018, the most of 16 tried that pile up no residue. Over the last 20 of 200 more cycles the mean growth is 0.00016 with that haste, and 4.5e-05 without."}}, "optB88-vdW": {"outcomes": {"50 to 125 °C": "no growth of NiSi", "150 to 650 °C": "no growth of NiSi, with solid SiC favoured"}, "°C": [100, 150, 200, 250, 300, 350, 400], "Ni in a cycle": [0, 0, 0, 0, 0, 0, 0], "Si in a cycle": [0, 0, 0, 0, 0, 0, 0], "Ni from the precursor alone, with no sink for its carbon": [0, 0, 0, 0, 0, 0, 0], "Ni from the precursor alone, if its residues can form solids, and its carbon graphite, with no barrier": [0, 0, 0, 0, 0, 0, 0], "still_changing_in_the_last_cycle": "50 and 650 °C", "C left in broken ligands by its first dose": [8.6, 26, 26, 24, 19, 14, 13], "at_400_°C_where_the_cycles_give_no_growth": {"left_on_each_nm2": {"Si*": 13, "cyclo[CCCHCHCH]*": 2.6}, "most_limiting_step": "None was found within a few cycles, but making CHCHCH* → C2H2* + CH* ten times faster both ways helps later. Over the last 20 of 200 more cycles the mean growth is 4.2e-05 with that haste, and 2.2e-05 without. No other step was followed so long."}}, "RPBE": {"outcomes": {"50 to 650 °C": "no growth of NiSi"}, "°C": [100, 150, 200, 250, 300, 350, 400], "Ni in a cycle": [0, 0.0092, 0, 0, 0, 0, 0], "Si in a cycle": [0, 0.011, 0.019, 0.054, 0, 0, 0], "Ni from the precursor alone, with no sink for its carbon": [0, 0, 0, 0, 0, 0, 0], "Ni from the precursor alone, if its residues can form solids, and its carbon graphite, with no barrier": [0, 0, 0, 0, 0, 0, 0], "still_changing_in_the_last_cycle": "275 °C", "C left in broken ligands by its first dose": [0, 0, 0, 0, 0, 0, 0], "at_400_°C_where_the_cycles_give_no_growth": {"left_on_each_nm2": {"Si*": 13}, "most_limiting_step": "NiCp2* → Ni(cyclo[CCHCHCHCH])(Cp)* + H*, in the dose and purge of NiCp2. Its barrier on the bare face is 1.13 eV. Made ten times faster both ways, it raises the growth a few cycles later from 0.00028 to 0.0028, the most of 16 tried that pile up no residue. Over the last 20 of 200 more cycles the mean growth is 0.00071 with that haste, and 0.00027 without."}}, "rev-vdW-DF2, if every adsorbate crowds every other": {"50 to 125 °C": "no growth of NiSi", "150 to 250 °C": "no growth of NiSi, with solid SiC favoured", "275 to 475 °C": "no growth of NiSi, with solid C favoured", "500 to 600 °C": "no growth of NiSi", "625 to 650 °C": "no growth of NiSi; the precursor by itself deposits more if its residues can form Ni3C (which is unstable to its elements at 300 °C, and so stands for an impure film)"}}, "one_simulated_cycle": {"about": "Cycle 100 of rev-vdW-DF2's simulation at 400 °C, on each nm². Only the largest amounts are given.", "doses": [{"dose": "NiCp2", "gases_given_off_less_taken_up": {}, "left_after_its_purge": {"Si*": 13, "cyclo[CCCHCHCH]*": 2.6}, "change_in_solids": {}}, {"dose": "Si2H6", "gases_given_off_less_taken_up": {}, "left_after_its_purge": {"Si*": 13, "cyclo[CCCHCHCH]*": 2.6}, "change_in_solids": {}}]}, "simulated_window_up_to_400_°C": {"rev-vdW-DF2": "none", "r²SCAN+rVV10": "none", "optB88-vdW": "none", "RPBE": "none", "agreement": "No functional has one.", "rev-vdW-DF2, if every adsorbate crowds every other": "none"}}